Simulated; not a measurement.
{"formula": "Mg2AuGe", "space_group": "P4/mmm", "property": "optical response and colour of a metal", "method": {"name": "r²SCAN", "program": "dft", "known_error": "In our tests on 21 metals, its reflectance near 633 nm missed the measured one by 4 percentage points in the median, but by 19 to 28 in copper, TiN and AuAl₂, and in an earlier test by 38 in VN."}, "notes": ["The spectrum is that of independent particles, without local fields or spin–orbit coupling. The free electrons' damping isn't calculated, but taken as 0.1 eV. The transitions between bands are smeared by 0.1 eV, and their lifetimes, which would smooth peaks and dips, are left out.", "A reflectance is a flat surface's at normal incidence, and the colour is that of its mirror reflection in daylight. They and ε are means over polarisations. The film is free-standing and has that mean ε, and the sunlight is AM1.5G. The sphere is far smaller than the wavelength, and a value for a range is a mean over photon energy.", "r²SCAN puts the filled d bands of Au too high, so any transitions from them begin too low, in a true metal by some tenths of an eV.", "The lowest plasmon is taken as the first energy at which ε₁ rises through zero with an ε₂ under 2, or under 5 if that zero is sharp. The strongest peak of energy loss can lie far higher. Over 8 eV ε₁ often grazes zero, so the plasmon can be many eV wide, and another zero could have counted. Its energy hasn't been tested against measurement."], "values": {"unscreened_plasma_energy_of_free_electrons_eV": 9.19, "least_unscreened_plasma_energy_over_polarisations_eV": 8.1, "polarisation_of_plasmon_and_onset": "across c", "lowest_plasmon_eV": 13.44, "interband_onset_eV": null, "reflectance_percent": {"450 nm": 74, "550 nm": 87, "633 nm": 91, "650 nm": 91}, "permittivity_at_633_nm": {"ε1": -24, "ε2": 6.1}, "interband_ε2": {"0.5 eV": 60, "0.75 eV": 46, "1 eV": 27, "1.25 eV": 18, "1.5 eV": 11, "2 eV": 4.8, "3 eV": 5.9, "5 eV": 3.2}, "plasmonic_quality_−ε1/ε2_at_633_nm": 4.0, "colour_CIELAB": {"L*": 95, "a*": -1, "b*": 9, "C*": 9}, "sunlight_absorbed_by_an_opaque_piece_percent": 13, "daylight_through_a_10_nm_film_percent": 35, "width_of_hyperbolic_range_eV": 0.0, "absorption_of_a_small_sphere_in_water_um2_per_um3": {"400 to 700 nm": 18, "700 to 1350 nm": 0.92}, "mean_interband_ε2_from_800_to_2500_nm": 32}, "structure": {"cell": {"a": 3.234, "c": 6.989}, "sites": [["Mg", "2g", 0, 0, 0.2369], ["Au", "1c", 0.5, 0.5, 0], ["Ge", "1d", 0.5, 0.5, 0.5]], "relaxed_in": "r²SCAN", "starting_structure": "a calculated one from the Alexandria database"}, "ground_state": {"method": "r²SCAN", "program": "dft", "energy_above_hull_meV_per_atom": 118, "magnetic_order": "none"}, "notes_on_the_results": {"notes": ["The free electrons' plasma energy is 9.19 eV (9.7 across c and 8.1 along c). The plasmon is given for light polarised across c, where the crystal conducts best. With the transitions between bands, the lowest plasmon lies at 13.44 eV, where that polarisation's ε₁ rises through zero and ε₂, with the free electrons' part, is 0.77.", "Up to 8 eV, the mean ε₂ of the transitions between bands has a local peak of 9.0 at 3.8 eV. For light polarised across c, the ε₂ of the transitions between bands is already over 1 at 0.3 eV, the lowest energy that is looked at, so no onset is given. A clear window, in which it stays under 1 just above the plasmon, is looked for only where the plasmon lies under 5 eV.", "At 633 nm, depending on the polarisation, it reflects 94% across c and 85% along c, a contrast of 9 points.", "Between 0.5 and 5 eV, a small sphere of it in water absorbs with its most prominent peak at 3.52 eV, where its cross-section for each volume is 72 μm² per μm³ and ε is −4.0 + 4.2i. By 5 eV that cross-section has risen further, to 147. The sphere's plasmon needs ε₁ near −3.5 and a small ε₂."]}, "run_times": {"this_property": ["r²SCAN single point with independent-particle optics (4 atoms, 784 k-points, 196-point k-mesh for the optics, 51 bands, k·p interpolation between the k-points): 30 s on 4 vCPUs (AMD EPYC)."]}}